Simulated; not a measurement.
{"material": "amorphous Si₆₇Ca₁₉Al₁₄ oxynitride with 54% N", "family": "silicate glasses and oxynitrides", "design": {"base": "Si", "second": "Al", "second_percent": 14, "third": "Ca", "third_percent": 19, "fourth": null, "fourth_percent": 0, "nitrogen": 54}, "nominal_atomic_percent": {"Al": 5.91, "Ca": 8.02, "N": 31.22, "O": 26.59, "Si": 28.27}, "method": "One cell of this glass, which learned potentials quenched from the melt and DFT then relaxed. One cell's values scatter about the glass's. Springs kept the hot anions from pairing. So fast a quench leaves more disorder than a real glass has, and the composition may really crystallise or unmix. VASP then calculated the cells in r²SCAN+rVV10 at one k-point, without spin. A cell counts as relaxed if no force is over 0.15 eV/Å. A learned potential proposes how the ions follow a strain or a field, and directions in which it slides are pinned. That can leave one cell's modulus a fifth too high. The moduli are Voigt's averages, an upper bound. Neighbours are counted within 1.32 times the cation's usual distance to its three nearest anions, and their means are over the cations. The mean bond length averages each kind of bond's median. The formation energy is from the elements' crystals and molecules, whose runs had their own cutoff and k-meshes, with no correction. The electrons' responses are plain r²SCAN's. The spectrum is of independent electrons on a finer mesh, with the empty bands raised by HSE06's shift. Tauc's line is fitted where α is 30,000 to 200,000 per cm, and no gap is given where it ends well below the cells' lowest transitions. The index is at 633 nm, from ε∞ in a finite field, with that spectrum's dispersion.", "check_against_measurements": {"summary": "Against measurements on dense films and bulk glasses of oxides and oxynitrides, this method's mean error, and its root-mean-square error in a change, were: density 1% low and 5% (45 cases); Young's modulus 18% low and 21% (29 cases); index 1% high and 3% (34 cases); dielectric constant κ 3% low and 37% (76 cases); Tauc gap 13% low and 23% (31 cases, and 1 with no value). Over amorphous materials of all sorts, they were 1% high and 2% for 50 bond lengths, and 1% high and 13% for 53 coordination numbers. No formation energy or thermal conductivity was compared.", "properties": {"density": {"bar": "met", "least_change_taken_as_resolved": "12%"}, "Young's modulus": {"bar": "missed, with an error in a change of 21% (23% among films), against a bar of 11% and 64% for predicting no change", "least_change_taken_as_resolved": "26%"}, "refractive index": {"bar": "missed, with an error in a change of 4.1% among films, against a bar of 3.5% and 19% for predicting no change", "least_change_taken_as_resolved": "7%"}, "dielectric constant κ": {"bar": "missed, with an error in a change of 37% (45% among films), against a bar of 15% and 90% for predicting no change", "least_change_taken_as_resolved": "45%"}, "Tauc gap": {"bar": "missed, with an error in a change of 23%, against a bar of 9% and 39% for predicting no change", "least_change_taken_as_resolved": "26%"}, "mean bond length": {"bar": "missed, with an error in a change of 2.7% among films, against a bar of 2% and 22% for predicting no change", "least_change_taken_as_resolved": "4%"}, "mean coordination number": {"bar": "missed, with an error in a change of 13% (15% among films), against a bar of 10% and 69% for predicting no change", "least_change_taken_as_resolved": "17%"}}}, "atoms_in_the_cell": {"Al": 6, "Ca": 8, "N": 32, "O": 27, "Si": 29}, "density_g_per_cm3": 2.981, "youngs_modulus_gpa": 167.711, "mean_coordination": 4.442, "mean_bond_length_angstrom": 1.915, "formation_energy_ev_per_atom": -2.045, "static_dielectric_constant": 8.842, "refractive_index": 1.856, "tauc_gap_ev": 5.2, "bulk_modulus_gpa": 119.113, "shear_modulus_gpa": 66.271, "electronic_dielectric_constant": 3.363, "hse06_gap_between_levels_at_gamma_ev": 4.115, "failures": [], "structure_from_the_learned_potential": {"cubic_cell_side_angstrom": 10.673, "positions_angstrom": {"Al": [[10.267, 5.614, 7.22], [2.175, 4.954, 6.195], [4.547, 6.783, 5.977], [8.278, 2.216, 4.517], [6.82, 8.36, 3.706], [2.042, 6.602, 0.744]], "Ca": [[0.44, 3.707, 9.726], [6.144, 9.905, 0.907], [8.464, 2.096, 7.604], [7.101, 2.748, 0.865], [0.202, 0.101, 5.279], [2.082, 8.146, 7.377], [0.797, 7.912, 3.786], [6.82, 6.297, 1.4]], "N": [[0.436, 3.31, 2.649], [6.125, 7.775, 10.276], [4.477, 0.462, 9.962], [7.583, 9.379, 2.484], [0.445, 5.431, 0.706], [2.89, 6.769, 2.469], [7.214, 6.391, 8.279], [6.06, 5.902, 5.675], [10.23, 3.821, 7.609], [8.854, 1.368, 2.911], [3.465, 6.24, 10.131], [6.901, 1.231, 5.388], [1.63, 10.337, 9.995], [9.824, 10.134, 1.011], [1.831, 1.201, 3.767], [1.449, 3.479, 5.379], [4.806, 2.885, 0.965], [7.84, 4.088, 4.311], [8.607, 10.385, 6.677], [1.286, 1.631, 7.696], [10.188, 5.909, 3.425], [2.504, 4.232, 7.981], [7.098, 4.061, 7.452], [0.76, 7.862, 0.116], [3.833, 8.729, 0.711], [8.891, 6.028, 6.031], [3.72, 9.702, 3.359], [2.996, 3.834, 3.093], [1.531, 9.456, 2.127], [9.75, 0.512, 9.06], [5.243, 4.891, 3.037], [4.182, 2.004, 7.759]], "O": [[4.276, 0.487, 5.46], [4.18, 8.435, 5.82], [8.99, 3.99, 1.73], [5.164, 3.159, 5.814], [2.611, 2.479, 9.937], [6.384, 2.03, 8.542], [2.001, 9.466, 5.482], [7.589, 0.753, 0.029], [8.487, 8.75, 8.9], [9.93, 9.537, 3.794], [3.713, 8.764, 8.988], [3.762, 6.431, 7.497], [9.775, 2.106, 5.619], [7.493, 6.472, 3.652], [1.062, 6.29, 6.453], [6.672, 9.046, 5.285], [7.044, 4.64, 10.429], [5.047, 4.458, 8.655], [3.354, 5.78, 4.992], [5.94, 10.368, 7.53], [5.175, 2.08, 3.456], [5.366, 7.753, 2.779], [0.287, 9.616, 7.705], [10.392, 6.228, 8.868], [3.069, 0.84, 1.353], [9.877, 2.073, 0.433], [8.664, 6.944, 10.662]], "Si": [[4.442, 7.699, 10.105], [9.769, 2.497, 2.05], [5.299, 1.687, 5.032], [3.54, 5.434, 3.361], [2.422, 0.078, 2.694], [6.462, 5.116, 4.22], [2.687, 2.535, 8.246], [9.291, 9.834, 8.026], [10.3, 6.681, 10.412], [8.867, 5.581, 4.377], [7.593, 7.532, 9.474], [6.714, 4.895, 8.922], [1.694, 2.86, 3.754], [7.022, 10.341, 6.172], [10.426, 4.838, 2.171], [7.386, 5.664, 6.721], [9.18, 0.608, 10.652], [4.541, 3.298, 2.559], [5.23, 0.83, 8.443], [3.563, 9.729, 5.055], [5.544, 3.141, 7.454], [0.701, 9.453, 0.704], [3.836, 8.283, 2.397], [0.314, 2.868, 6.491], [3.592, 5.334, 8.69], [9.022, 10.186, 2.627], [3.774, 1.805, 0.257], [0.75, 0.292, 8.665], [3.284, 9.879, 10.182]]}}, "structure_relaxed_by_dft": {"cubic_cell_side_angstrom": 10.665, "positions_angstrom": {"Al": [[10.258, 5.608, 7.206], [2.179, 4.952, 6.186], [4.548, 6.784, 5.976], [8.268, 2.211, 4.501], [6.804, 8.332, 3.714], [2.032, 6.574, 0.743]], "Ca": [[0.441, 3.714, 9.681], [6.084, 9.918, 0.974], [8.456, 2.107, 7.556], [7.099, 2.756, 0.765], [0.181, 0.073, 5.274], [2.107, 8.142, 7.349], [0.806, 7.888, 3.781], [6.868, 6.332, 1.41]], "N": [[0.399, 3.295, 2.659], [6.128, 7.797, 10.29], [4.492, 0.461, 9.976], [7.57, 9.33, 2.474], [0.435, 5.413, 0.703], [2.867, 6.761, 2.468], [7.193, 6.426, 8.27], [6.054, 5.898, 5.67], [10.214, 3.808, 7.572], [8.827, 1.337, 2.9], [3.469, 6.23, 10.135], [6.896, 1.242, 5.406], [1.63, 10.337, 10.001], [9.823, 10.116, 1.005], [1.811, 1.198, 3.762], [1.453, 3.486, 5.363], [4.817, 2.877, 0.968], [7.839, 4.088, 4.311], [8.633, 10.362, 6.632], [1.294, 1.63, 7.678], [10.174, 5.906, 3.407], [2.514, 4.225, 7.966], [7.096, 4.084, 7.462], [0.764, 7.845, 0.097], [3.838, 8.723, 0.712], [8.891, 6.05, 6.027], [3.739, 9.713, 3.357], [2.977, 3.834, 3.07], [1.563, 9.429, 2.115], [9.74, 0.508, 9.037], [5.232, 4.88, 3.042], [4.214, 1.995, 7.79]], "O": [[4.261, 0.498, 5.48], [4.161, 8.435, 5.827], [8.953, 3.985, 1.716], [5.148, 3.17, 5.84], [2.61, 2.472, 9.93], [6.419, 2.045, 8.58], [1.989, 9.457, 5.452], [7.562, 0.699, 0.038], [8.499, 8.75, 8.882], [9.934, 9.503, 3.764], [3.714, 8.767, 8.977], [3.778, 6.435, 7.506], [9.776, 2.091, 5.587], [7.489, 6.477, 3.662], [1.07, 6.288, 6.461], [6.657, 9.037, 5.285], [7.023, 4.696, 10.434], [5.043, 4.456, 8.657], [3.353, 5.778, 4.989], [5.985, 10.363, 7.548], [5.151, 2.086, 3.481], [5.337, 7.733, 2.808], [0.306, 9.6, 7.696], [10.348, 6.17, 8.87], [3.074, 0.833, 1.357], [9.822, 2.071, 0.414], [8.661, 6.962, 10.658]], "Si": [[4.447, 7.695, 10.097], [9.732, 2.48, 2.042], [5.289, 1.7, 5.059], [3.533, 5.43, 3.355], [2.424, 0.077, 2.699], [6.453, 5.107, 4.218], [2.7, 2.526, 8.231], [9.299, 9.824, 7.997], [10.29, 6.665, 10.403], [8.864, 5.586, 4.377], [7.586, 7.555, 9.471], [6.703, 4.929, 8.916], [1.677, 2.859, 3.742], [7.032, 10.332, 6.168], [10.4, 4.822, 2.159], [7.384, 5.686, 6.719], [9.157, 0.585, 10.627], [4.529, 3.292, 2.561], [5.269, 0.831, 8.473], [3.56, 9.734, 5.048], [5.556, 3.145, 7.475], [0.707, 9.43, 0.701], [3.804, 8.282, 2.4], [0.32, 2.858, 6.461], [3.587, 5.33, 8.69], [9.004, 10.154, 2.609], [3.778, 1.802, 0.262], [0.759, 0.297, 8.662], [3.285, 9.879, 10.185]]}}, "run_times": ["melt and quench on the learned potential PET-MAD-S 1.6 (with VASP's single points, to correct its pressure), 6 runs (97 to 102 atoms): 6,584 to 7,686 s each on 4 vCPUs (AMD EPYC).", "r²SCAN+rVV10 relaxation in VASP, 6 runs (97 to 102 atoms): 367 to 1,464 s each on 16 vCPUs (AMD EPYC, Intel Xeon).", "r²SCAN response to a field in VASP, 4 runs (97 to 102 atoms): 1,171 to 1,462 s each on 16 vCPUs (AMD EPYC, Intel Xeon).", "r²SCAN+rVV10 force constants in VASP, 4 runs (97 to 102 atoms): 401 to 656 s each on 16 vCPUs (AMD EPYC, Intel Xeon).", "r²SCAN+rVV10 elastic constants in VASP, 6 runs (97 to 102 atoms): 531 to 1,176 s each on 16 vCPUs (AMD EPYC, Intel Xeon).", "HSE06 levels in VASP, 4 runs (97 to 102 atoms): 95 to 195 s each on 16 vCPUs (AMD EPYC).", "r²SCAN optical spectrum in VASP, 4 runs (97 to 102 atoms): 493 to 676 s each on 16 vCPUs (AMD EPYC, Intel Xeon)."]}